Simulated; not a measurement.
{"formula": "Hf4As3P", "space_group": "P-3m1", "property": "optical response and colour of a metal", "method": {"name": "r²SCAN", "program": "dft", "known_error": "In our tests on 21 metals, its reflectance near 633 nm missed the measured one by 4 percentage points in the median, but by 19 to 28 in copper, TiN and AuAl₂, and in an earlier test by 38 in VN."}, "notes": ["The spectrum is that of independent particles, without local fields or spin–orbit coupling. The free electrons' damping isn't calculated, but taken as 0.1 eV. The transitions between bands are smeared by 0.1 eV, and their lifetimes, which would smooth peaks and dips, are left out.", "A reflectance is a flat surface's at normal incidence, and the colour is that of its mirror reflection in daylight. They and ε are means over polarisations. The film is free-standing and has that mean ε, and the sunlight is AM1.5G. The sphere is far smaller than the wavelength, and a value for a range is a mean over photon energy. The dip is the lowest clear local minimum from 390 to 750 nm, and its place is only rough.", "The lowest plasmon is taken as the first energy at which ε₁ rises through zero with an ε₂ under 2, or under 5 if that zero is sharp. The strongest peak of energy loss can lie far higher. Over 8 eV ε₁ often grazes zero, so the plasmon can be many eV wide, and another zero could have counted. Its energy hasn't been tested against measurement."], "values": {"unscreened_plasma_energy_of_free_electrons_eV": 3.06, "least_unscreened_plasma_energy_over_polarisations_eV": 2.3, "polarisation_of_plasmon_and_onset": "across c", "lowest_plasmon_eV": 19.41, "interband_onset_eV": null, "reflectance_percent": {"450 nm": 40, "550 nm": 49, "633 nm": 52, "650 nm": 53}, "permittivity_at_633_nm": {"ε1": -1.7, "ε2": 20}, "dip_in_reflectance": {"wavelength_nm": 410, "reflectance_percent": 37}, "interband_ε2": {"0.5 eV": 49, "0.75 eV": 40, "1 eV": 35, "1.25 eV": 29, "1.5 eV": 26, "2 eV": 19, "3 eV": 9.3, "5 eV": 11}, "plasmonic_quality_−ε1/ε2_at_633_nm": 0.09, "colour_CIELAB": {"L*": 76, "a*": -1, "b*": 10, "C*": 10}, "sunlight_absorbed_by_an_opaque_piece_percent": 46, "daylight_through_a_10_nm_film_percent": 29, "width_of_hyperbolic_range_eV": 0.0, "absorption_of_a_small_sphere_in_water_um2_per_um3": {"400 to 700 nm": 17, "700 to 1350 nm": 5.2}, "mean_interband_ε2_from_800_to_2500_nm": 35}, "structure": {"cell": {"a": 3.753, "c": 12.617}, "sites": [["Hf", "2d", "1/3", "2/3", 0.12], ["Hf", "2d", "1/3", "2/3", 0.391], ["As", "1a", 0, 0, 0], ["As", "2d", "1/3", "2/3", 0.7464], ["P", "1b", 0, 0, 0.5]], "relaxed_in": "r²SCAN", "starting_structure": "a calculated one from the Open Quantum Materials Database"}, "ground_state": {"method": "r²SCAN", "program": "dft", "energy_above_hull_meV_per_atom": 1, "magnetic_order": "none"}, "notes_on_the_results": {"notes": ["The free electrons' plasma energy is 3.06 eV (3.4 across c and 2.3 along c). The plasmon is given for light polarised across c, where the crystal conducts best. That polarisation's ε₁ first rises through zero at 1.96 eV, but with an ε₂ of 13 that is too damped to count as a plasmon. The lowest zero that is sharp, or has little loss, is the plasmon at 19.41 eV.", "Up to 8 eV, the mean ε₂ of the transitions between bands has a local peak of 13 at 3.6 eV. For light polarised across c, the ε₂ of the transitions between bands is already over 1 at 0.3 eV, the lowest energy that is looked at, so no onset is given. A clear window, in which it stays under 1 just above the plasmon, is looked for only where the plasmon lies under 5 eV.", "At 633 nm, by axis, ε is 0.03 + 13i across c and −5.2 + 33i along c. Depending on the polarisation, it reflects 47% across c and 64% along c, a contrast of 18 points by the unrounded values.", "Between 0.5 and 5 eV, a small sphere of it in water absorbs with its most prominent peak at 2.80 eV, where its cross-section for each volume is 22 μm² per μm³ and ε is −2.0 + 12i for the polarisation that absorbs most. By 5 eV that cross-section has risen further, to 43. The sphere's plasmon needs ε₁ near −3.5 and a small ε₂.", "From 0.36 eV to 1.86 eV, ε₁ is negative for one polarisation and positive for another, and that is the widest of several such stretches. But to count as hyperbolic it has to be larger in size than ε₂ in both, and no such range is 0.05 eV wide. Within that stretch it comes nearest at 1.64 eV, where ε is −6.3 + 18i across c and 14 + 34i along c."]}, "run_times": {"this_property": ["r²SCAN single point with independent-particle optics (8 atoms, 576 k-points, 145 bands, k·p interpolation between the k-points): 1.7 min on 4 vCPUs (AMD EPYC)."]}}